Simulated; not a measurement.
{"formula": "C10H10Cl2", "space_group": "P2_1", "property": "Bader charges", "method": {"name": "r²SCAN+rVV10, with Bader's analysis of the density", "program": "our DFT code", "known_error": "In our tests on over 100 crystals, our DFT code's and VASP's mean charges of an element differed by 0.01 e in the median, and by about 0.3 e at most, in perchlorates, where our DFT code's match a calculation with all the electrons."}, "notes": ["Sites are numbered by element in the order of the structure's list, and are given only where an element's atoms differ by 0.05 e or more.", "A Bader charge is not an oxidation state: in a salt it's usually smaller, and in an alloy it also counts how the atoms share the space.", "Our own script averages the atoms' charges, and gives any maximum of the density on a bond between two like atoms of a non-metal or metalloid to those atoms.", "The remaining notes are on the crystal's structure and ground state.", "In a crystal of molecules, the gap in r²SCAN+rVV10 was typically 35 to 45% narrower than by G₀W₀ in our tests."], "values": {"mean_charges_e": {"C": 0.01, "H": 0.05, "Cl": -0.32}, "charges_of_unlike_sites_e": {"C1": 0.01, "C2": 0.03, "C3": 0.13, "C4": -0.03, "C5": -0.05, "C6": 0.11, "C7": -0.02, "C8": -0.03, "C9": -0.03, "C10": -0.02, "H1": 0.03, "H2": 0.03, "H3": 0.04, "H4": 0.08, "H5": 0.04, "H6": 0.05, "H7": 0.06, "H8": 0.04, "H9": 0.09, "H10": 0.06}, "mean_basin_volumes_Å3": {"C": 9.5, "H": 6.2, "Cl": 29.7}}, "structure": {"cell": {"a": 7.267, "b": 7.596, "c": 8.024, "beta": 101.48}, "sites": [["C", "2a", 0.0016, 0, 0.0685], ["C", "2a", 0.0402, 0.5593, 0.762], ["C", "2a", 0.1311, 0.0461, 0.3795], ["C", "2a", 0.1804, 0.076, 0.0323], ["C", "2a", 0.212, 0.0755, 0.8662], ["C", "2a", 0.2956, 0.1517, 0.342], ["C", "2a", 0.3207, 0.1431, 0.1619], ["C", "2a", 0.3776, 0.1403, 0.8291], ["C", "2a", 0.4878, 0.2069, 0.124], ["C", "2a", 0.4832, 0.7064, 0.0413], ["H", "2a", 0.0123, 0.8561, 0.0688], ["H", "2a", 0.0819, 0.6983, 0.7682], ["H", "2a", 0.1162, 0.5314, 0.0349], ["H", "2a", 0.0999, 0.0838, 0.5016], ["H", "2a", 0.1025, 0.0238, 0.766], ["H", "2a", 0.156, 0.4839, 0.7297], ["H", "2a", 0.3546, 0.7585, 0.0704], ["H", "2a", 0.4002, 0.1394, 0.6997], ["H", "2a", 0.4254, 0.1191, 0.4303], ["H", "2a", 0.4064, 0.76, 0.7737], ["Cl", "2a", 0.21, 0.8175, 0.4077], ["Cl", "2a", 0.2528, 0.3831, 0.3971]], "relaxed_in": "r²SCAN+rVV10", "starting_structure": "a measured one from the Crystallography Open Database"}, "ground_state": {"method": "r²SCAN+rVV10", "program": "our DFT code", "energy_above_hull_meV_per_atom": 111, "magnetic_order": "none"}, "run_times": {"this_property": ["Our DFT code, r²SCAN+rVV10 single point with Bader charges (44 atoms, 90 k-points): 33 s on 16 vCPUs (Intel Xeon)."]}}